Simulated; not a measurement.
{"formula": "RbSbBrF3", "space_group": "P-1", "property": "band gap", "method": {"name": "HSE06, without phonons or spin–orbit coupling, but for the values that name the coupling", "program": "dft", "known_error": "In our tests on ten ionic halides to which it gave 4 to 6 eV, HSE06 was 1.1 to 2.6 eV narrower than the measured band gap."}, "notes": ["HSE06's band edges were sought on its k-mesh, at points where the ground state's bands lie at or near their edges, and where its own levels pointed to a narrower gap. So a place that symmetry doesn't fix is usually taken from those bands, and is only rough.", "The change that spin–orbit coupling makes to the gap is from HSE06 made self-consistent with it.", "Coordinates of k are in the reciprocal axes of the conventional cell."], "structure": {"cell": {"a": 4.494, "b": 7.7, "c": 8.97, "alpha": 110.45, "beta": 100.04, "gamma": 104.07}, "sites": [["Rb", "2i", 0.0148, 0.189, 0.3504], ["Sb", "2i", 0.314, 0.6608, 0.2078], ["Br", "2i", 0.437, 0.2675, 0.0714], ["F", "2i", 0.2209, 0.2584, 0.6988], ["F", "2i", 0.305, 0.6232, 0.415], ["F", "2i", 0.3962, 0.9446, 0.3189]], "relaxed_in": "r²SCAN", "starting_structure": "a measured one from the Crystallography Open Database"}, "values": {"band_gap_eV": 4.77, "gap_type": "indirect", "valence_top_at": "zone-boundary point k = (0, 0, 0.5)", "conduction_bottom_at": "zone-boundary point k = (0, 0.5, −0.5)", "least_direct_gap_eV": 4.94, "least_direct_gap_at": "near k = (0, 0.43, −0.5)", "band_gap_with_spin_orbit_eV": 4.69, "least_direct_gap_with_spin_orbit_eV": 4.85}, "ground_state": {"method": "r²SCAN", "program": "dft", "energy_above_hull_meV_per_atom": 0, "band_gap_eV": 4.19, "band_gap_with_spin_orbit_eV": 4.11, "magnetic_order": "none"}, "run_times": {"this_property": ["HSE06 single point with band energies, 2 runs (12 atoms): 17 s (16 k-points, bands at 3 k-points) and 21 s (24 k-points, bands at 8 k-points) on 16 vCPUs (AMD EPYC).", "HSE06+SOC single point with band energies (12 atoms, 16 k-points, bands at 3 k-points): 77 s on 16 vCPUs (AMD EPYC).", "Together these used 31 vCPU-minutes."]}}